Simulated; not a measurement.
{"formula": "InAs", "space_group": "F-43m", "property": "the band gap in LAK, TASK, mTASK or HLE17, semilocal stand-ins for a hybrid", "method": {"name": "a meta-GGA made for gaps, starting from the crystal as relaxed in r²SCAN+rVV10", "program": "VASP 6.6.1", "settings": {"functional": "TASK"}, "run_in": "TASK", "in_general": "Each meta-GGA is self-consistent on the ground state's structure and magnetic order, without spin–orbit coupling. In our tests against measured gaps, mean errors for s–p semiconductors and wide-gap insulators were: TASK +0.1 and −0.5 eV, mTASK +0.4 and +0.5, LAK −0.2 and −2.4, HLE17 −0.3 and −1.7, and r²SCAN −0.6 and −2.5. All were low for oxides with empty d shells, and TASK averaged −0.7 in oxides and fluorides. VASP gives the levels, and our own scripts find the band edges. Any check in GPAW calls Libxc through a wrapper of our own for LAK and HLE17, and makes some of its PAW files afresh."}, "structure": {"cell": {"a": 6.083}, "sites": [["In", "4a", 0, 0, 0], ["As", "4c", 0.25, 0.25, 0.25]], "relaxed_in": "r²SCAN+rVV10", "starting_structure": "a measured one from the Crystallography Open Database"}, "values": {"band_gap_in_TASK_in_eV": 0.68, "excess_of_the_least_direct_gap_over_the_band_gap_in_TASK_in_eV": 0}, "notes_on_the_results": {"notes": ["Band gap in TASK, by VASP, on the structure that r²SCAN+rVV10 gave: 0.68 eV, direct, at Γ.", "Band gap in r²SCAN+rVV10 itself, by our DFT code in the ground state: 0.13 eV, direct, at Γ."]}, "run_times": {"this_calculation": ["VASP, TASK ground state and band-edge search (2 atoms, 7×7×7 k-mesh): 29 s on 16 vCPUs (AMD EPYC)."]}}